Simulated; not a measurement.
{"formula": "SnF4", "space_group": "I4/mmm", "property": "point defect", "of": {"defect": "O on F's site", "site": ["F", "4c", 0, 0.5, 0]}, "method": {"name": "DD-RSH-CAM supercell at one k-point, with the atoms held where r²SCAN+rVV10 left them after a search in PBEsol, and corrected for its size", "program": "VASP 6.6.1, with our DFT code for the band gap and the permittivities, and pydefect 0.10.1 for the correction", "known_error": "Four deep acceptors' levels were 0.4 to 1.2 eV deeper than measured."}, "notes": ["Charges from +3 to −1 were calculated, in a supercell of 80 atoms whose images lie 11.2 Å apart. There, at one mean-value k-point, away from Γ, VASP relaxed 19 defect structures with PBEsol, and then, with r²SCAN+rVV10, the best at each charge that the defect held. A relaxation stops, often at its first step in the second functional, once it is predicted to gain under 4 meV more in the first or 8 meV in the second, and that gain is counted. One that runs out of steps may have up to 50 meV left. The size correction (after Kumagai and Oba) uses a static permittivity of 4.0 to 10.5 by axis. Of two sites it is on the one that is lowest at a charge of −1, by 1.09 eV in PBEsol. Its other charges were started only there, and on another site its levels may differ.", "Only the nearest neighbours are listed, so longer bonds may be left out.", "In our tests on seven alkali halides, DD-RSH-CAM's gap was within 0.45 eV of the measured one in five, and 0.8 and 1.3 eV too wide in the two fluorides. So this gap may be too wide, and levels may lie nearer one edge or both than is given.", "The remaining notes are on the crystal's structure and ground state.", "The gap of a halide in r²SCAN+rVV10 is typically 25 to 35% too narrow, by our tests."], "caution": "Some of these results are doubtful; see the notes after them.", "values": {"host_band_gap_eV": 9.53, "stable_charges": null, "transition_levels": [{"charges": "+2/0", "above_valence_band_eV": null, "below_conduction_band_eV": null}, {"charges": "0/-1", "above_valence_band_eV": 6.64, "below_conduction_band_eV": 2.9}]}, "structure": {"cell": {"a": 4.062, "c": 7.67}, "sites": [["Sn", "2a", 0, 0, 0], ["F", "4c", 0, 0.5, 0], ["F", "4e", 0, 0, 0.2462]], "relaxed_in": "r²SCAN+rVV10", "starting_structure": "a measured one from the Crystallography Open Database"}, "ground_state": {"method": "r²SCAN+rVV10", "program": "our DFT code", "energy_above_hull_meV_per_atom": 0, "magnetic_order": "none"}, "notes_on_the_results": {"notes": ["VASP then ran DD-RSH-CAM on five of the defect's structures and on the perfect cell, with the atoms held. Those are the states that were stable in r²SCAN or might become so, and the hybrid hasn't tested any other charge. The valence-band top is the perfect cell's highest level, moved by r²SCAN's step from its k-point to the true top, and the gap of 9.5 eV is DD-RSH-CAM's by our DFT code. These values leave out spin–orbit coupling, which hardly changes the ground state's gap. DD-RSH-CAM's share of exact exchange falls from 100% at short range to 42% at long range, which is the inverse of the crystal's electronic permittivity, and is half way between at 0.3 Å.", "At a charge of +1 it was run only without spin, between two states that have spin. So a lower state there may have been missed, and the level that skips it isn't settled.", "As the Fermi level rises through the gap, the defect's charge seems to go from +2 to 0, then −1. (+2/0) isn't settled, and came out 3.52 eV above the valence-band top and 6.02 eV below the conduction-band bottom. It takes more than one electron at once (negative U), and there the charge +1 lies 0.61 eV higher. (0/−1) lies 6.64 eV above the valence-band top and 2.90 eV below the conduction-band bottom.", "Counting from the valence-band top, the study from r²SCAN+rVV10's energies, in HSE06's gap of 5.7 eV, has (+2/0) at 1.30 eV; (0/−1) at 3.41 eV. That puts (+2/0) 4.37 eV and (0/−1) 2.26 eV below HSE06's conduction-band bottom.", "At a charge of −1, it has 2 Sn at 1.89 Å, where F had 2 Sn at 2.03 Å. At a charge of 0, with one unpaired electron and 93% of the atoms' spin on one O, it has 2 Sn at 2.06 Å, where F had 2 Sn at 2.03 Å. At a charge of +2, with one unpaired electron and 89% of the atoms' spin on one O, it has 1 F at 1.36 Å, where F had 2 Sn at 2.03 Å (of which 2 Sn are now 2.41 to 2.51 Å away), and lies 0.4 Å off the site, and one F atom has moved 1.6 Å towards the defect's site.", "At a charge of +2, DD-RSH-CAM leaves a force of 2.8 eV/Å, net of any in the perfect cell, on an atom, so that state might gain up to some tenths of an eV by relaxing.", "The remaining notes are on the crystal's structure and ground state.", "Learned potentials relaxed some other structures of this formula and put them higher, and DFT didn't calculate them, so one may still be lower."]}, "run_times": {"this_property": ["Our DFT code, r²SCAN DFPT permittivity and Born charges with their ground state (5 atoms, 128 k-points, further k-points of its own for the field's response): 8 s on 4 vCPUs (AMD EPYC).", "Our DFT code, RPA@r²SCAN dielectric matrix at one q-point with its ground state (5 atoms, 9 k-points, 568 empty bands, 150 eV screening cutoff): 5 s on 4 vCPUs (AMD EPYC).", "Our DFT code, DD-RSH-CAM single point (5 atoms, 75 k-points): 8 s on 16 vCPUs (AMD EPYC).", "Our DFT code, DD-RSH-CAM's screened stand-in single point with band energies (5 atoms, 75 k-points, bands at 1 k-point): 12 s on 16 vCPUs (AMD EPYC).", "Our DFT code, r²SCAN single point, 2 runs (5 atoms): 4 s (128 k-points) and 6 s (600 k-points) on 4 vCPUs (AMD EPYC).", "Our DFT code, r²SCAN single point with band energies, 3 runs (5 atoms): from 4 s (7×7×7 k-mesh, bands at 4 k-points) to 7 s (128 k-points, bands at 90 k-points) on 4 vCPUs (AMD EPYC), summing to 16 s.", "Our DFT code, HSE06 single point with band energies (5 atoms, 75 k-points, bands at 1 k-point): 8 s on 16 vCPUs (AMD EPYC).", "Our DFT code, r²SCAN DFPT Γ-point phonons, permittivity and Born charges with their ground state (5 atoms, 128 k-points, further k-points of its own for the field's response): 15 s on 4 vCPUs (AMD EPYC).", "pydefect, finite-size charge corrections, 24 runs: 2 to 3 s each on 4 vCPUs, summing to 65 s.", "Its runs, timed or not, include those on the perfect crystal, and the semilocal search for the defect's structures."]}}